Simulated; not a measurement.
{"formula": "Sr2Zn4Ga3Si", "space_group": "P-4m2", "property": "plasma frequency and Fermi velocity", "method": {"name": "r²SCAN", "program": "The DFT code and BoltzTraP2 26.3.1", "known_error": "In our tests on 28 metals, its plasma frequencies missed the measured ones by 13% in the median and were mostly too high, most of all in the magnets Fe and FeSn, at 1.7 and 2.6 times the measured."}, "notes": ["BoltzTraP2 interpolated the bands from 1650 irreducible k-points. The sums over the Fermi surface are at 300 K, without spin–orbit coupling. The plasma frequency is Drude's, unscreened. All electrons are taken to have one mean free path λ, which isn't calculated. Correlations that make electrons heavier are left out."], "structure": {"cell": {"a": 4.304, "c": 10.733}, "sites": [["Sr", "2g", 0, 0.5, 0.2515], ["Zn", "1a", 0, 0, 0], ["Zn", "1b", 0.5, 0.5, 0], ["Zn", "2g", 0, 0.5, 0.6314], ["Ga", "1c", 0.5, 0.5, 0.5], ["Ga", "2g", 0, 0.5, 0.868], ["Si", "1d", 0, 0, 0.5]], "relaxed_in": "r²SCAN", "starting_structure": "a calculated one from the Alexandria database"}, "values": {"plasma_frequency_eV": 5.38, "rms_fermi_velocity_1e5_m_per_s": 8.09, "resistivity_times_mean_free_path_1e-16_ohm_m2": 14.3, "lowest_plasma_frequency_eV": 3.97, "highest_plasma_frequency_eV": 5.96, "resistivity_times_mean_free_path_along_best_axis_1e-16_ohm_m2": 11.6, "resistivity_times_mean_free_path_along_worst_axis_1e-16_ohm_m2": 26.3}, "ground_state": {"method": "r²SCAN", "program": "dft", "energy_above_hull_meV_per_atom": 54, "magnetic_order": "none"}, "notes_on_the_results": {"notes": ["The plasma frequency is 5.96 eV in the ab plane and 3.97 along c, with a root mean square of 5.38. On their own k-mesh, these sums have 0.34 states per eV and atom at the Fermi level.", "The resistivity times λ is 11.6 × 10⁻¹⁶ Ω m² in the ab plane and 26.3 along c, with a harmonic mean of 14.3."]}, "run_times": {"this_property": ["r²SCAN single point with band energies (10 atoms, 256 k-points, bands at 50 k-points): 24 s on 4 vCPUs (AMD EPYC).", "r²SCAN single point with band energies, 8 runs (10 atoms, 256 k-points): from 14 s (bands at 112 k-points) to 46 s (bands at 1,650 k-points) on 16 vCPUs (AMD EPYC), summing to 3.5 min.", "BoltzTraP2, band interpolation and Boltzmann transport, 5 runs (10 atoms, 5 bands): from 5 s (50 irreducible k-points) to 25 s (1,650 irreducible k-points) on 4 vCPUs (AMD EPYC), summing to 54 s.", "Together these used 62 vCPU-minutes."]}}